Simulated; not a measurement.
{"conductor": "RuAl (CsCl type)", "boundary": "Σ7 (321)[-111] symmetric tilt boundary", "disorientation_deg": 38.2, "guest": "O as an interstitial", "series": ["The resistance that guests add to the Σ7 (321)[-111] symmetric tilt boundary of RuAl (CsCl type)", "The resistance that O adds to conductors' grain boundaries"], "method": "Landauer transmission at zero bias between two semi-infinite perfect crystals, from plane-wave PAW DFT in our DFT code, in r²SCAN, PBEsol and LAK (the meta-GGA of Lebeda, Aschebrock and Kümmel), all on one structure. The junction's potential comes from a slab of 123 atoms, with about 15 Å or more of each crystal, k-points that span 38 Å or more, a Gaussian smearing of 0.1 eV and no search for lower electronic states. Each crystal's potential comes from a bulk run of its own. The plane waves fade out smoothly around 540 eV in r²SCAN, 510 eV in PBEsol and 570 eV in LAK. The conductance per area, G, is averaged over the electrons' energies at 300 K, with the atoms at rest, and is summed over 495 inequivalent k-points in r²SCAN, which the program refined. With G₁ and G₂ the perfect crystals' ballistic conductances, the specific resistance is 1/G − (1/G₁ + 1/G₂)/2, a formula that takes the arriving electrons' directions to be randomised. 1 fΩ m² is 10⁻¹⁵ Ω m². Those sizes and methods are of the cell with 3.0 guests per nm². The clean boundary has the same cutoffs, in its own repeat.", "structure_found_by": "The clean boundary is flat, ordered and at 0 K. 764 trials on interatomic potentials, ranked by the learned potential PET-MAD, proposed its forms, at the crystal's own composition. r²SCAN relaxed the best in a periodic bicrystal, whose boundaries are about 12 Å apart, and this is the lowest that ended soundly, or the simplest that ties with it. It was then set between two perfect crystals at r²SCAN's lattice, which were held at the offset of that bicrystal's grains, and r²SCAN relaxed the 19 Å between them again, in a slab with about 7 Å or more of each. At 1.0 guests per nm², a learned potential proposed the guest's sites, r²SCAN relaxed 6 of them, and the lowest sound one was taken. Each denser cell starts from that site in a smaller repeat, with no new search, so it needn't be the lowest form at its coverage, and whether it would form wasn't calculated. Every cell was relaxed as a bicrystal with guests at one of its two boundaries, whose grains could part and slide, and then between perfect crystals as the clean one was. The guests are an ordered array, and not a random one. The dilute guest had no moment over 0.1 μB, so no cell has spin.", "tests": "On 15 ordered grain boundaries in 11 conductors, 25 Å of each crystal in the slab changed the resistance by at most 0.5%. Relaxing a region about 10 Å thicker around each of those boundaries changed its resistance by at most 2%. As a second code, SIESTA with TBtrans repeated 200 of our smaller ordered boundaries in PBEsol, on the same structures and by the same formula. Of those, 95 had a guest, and 183 were drawn at random. It gave no result on 2 more. Our DFT code's whole resistance differed from SIESTA's by a median 1.3%, and by at most 20%. In seven null tests, in which the guest was the host's own atom in a shaken supercell, the resistance came within 1.5% of the clean boundary's, and our margin for a real change is twice that. Without the refined run, what the guests add in the main method moved by a median 0.2% of the clean boundary's resistance, and by at most 3%, in 51 cells of 19 cases. A null test at copper's coherent twin was then 3.6% off, so without that run the margin is 7% at a boundary that reflects under a tenth.", "lab_check": "We found no usable measurement of what a known amount of an impurity adds to a boundary's resistance. On elemental metals' clean boundaries this method missed its lab check, as in earlier studies, since real polycrystals resisted up to several times as much.", "the_dilute_site": {"about": "In r²SCAN, PBEsol and RPBE, on r²SCAN's structures, scaled to each method's lattice, at a fixed length and at 0 K. A negative energy favours the boundary over the guest's lowest such site in the bulk. In 20 tests, twice the area moved such an energy by about 0.04 eV on average (3 to 6% of the mean size), and by 0.2 eV at most. The lab check above isn't of these energies.", "sort": "an added atom", "distance_from_the_boundary's_plane_A": 0.81, "segregation_energy_eV": {"r²SCAN": -1.01, "PBEsol": -1.02, "RPBE": -1.04}}, "by_coverage": [{"guests_per_nm2": 1.0, "guests'_spacing_along_their_rows_and_between_those_A": [9.4, 10.6], "doubts": ["Some of these results are doubtful; see the notes after them."], "results": {"r²SCAN": {"specific_resistance_fOhm_m2": 1.14, "conductance_per_fOhm_m2": 0.5356, "perfect_crystal's_ballistic_conductance_per_fOhm_m2": 1.37, "percent_of_channels_reflected": 60.8, "program's_estimate_of_the_k_sum's_error_in_the_conductance_percent": 0.8}, "PBEsol": {"specific_resistance_fOhm_m2": 1.08, "conductance_per_fOhm_m2": 0.5506, "perfect_crystal's_ballistic_conductance_per_fOhm_m2": 1.37, "percent_of_channels_reflected": 59.7, "program's_estimate_of_the_k_sum's_error_in_the_conductance_percent": 0.8}, "LAK": {"specific_resistance_fOhm_m2": 1.2, "conductance_per_fOhm_m2": 0.5185, "perfect_crystal's_ballistic_conductance_per_fOhm_m2": 1.36, "percent_of_channels_reflected": 62.0, "program's_estimate_of_the_k_sum's_error_in_the_conductance_percent": 0.8}}, "clean_boundary's_specific_resistance_fOhm_m2": {"r²SCAN": 1.12, "PBEsol": 1.07, "LAK": 1.18}, "added_resistance_fOhm_m2": {"r²SCAN": 0.02, "PBEsol": 0.02, "LAK": 0.02}, "added_as_percent_of_the_clean": {"r²SCAN": 2, "PBEsol": 2, "LAK": 1}, "agreement": "The change is within our margin of 3% in every method.", "in_r²SCAN": {"guest's_neighbours_within_1.25_times_its_shortest_bonds_A": {"Al": [1.8, 1.85], "Ru": [2.14, 2.22, 2.28]}, "widening_over_the_clean_boundary_A": 0.07, "grains'_slide_from_the_start_A": 0.02, "largest_change_in_a_distance_under_3.5_A_from_the_start_A": 0.08, "guest's_Bader_charge_e": -1.49}, "notes_on_the_results": {"doubts": ["In r²SCAN and PBEsol and LAK this cell or the clean one lacks the second, refined self-consistent run, so their difference is less sure."]}}, {"guests_per_nm2": 3.0, "guests'_spacing_along_their_rows_and_between_those_A": [5.2, 6.5], "doubts": ["Some of these results are doubtful; see the notes after them."], "results": {"r²SCAN": {"specific_resistance_fOhm_m2": 1.16, "conductance_per_fOhm_m2": 0.5303, "perfect_crystal's_ballistic_conductance_per_fOhm_m2": 1.37, "percent_of_channels_reflected": 61.2, "program's_estimate_of_the_k_sum's_error_in_the_conductance_percent": 0.8}, "PBEsol": {"specific_resistance_fOhm_m2": 1.1, "conductance_per_fOhm_m2": 0.5472, "perfect_crystal's_ballistic_conductance_per_fOhm_m2": 1.37, "percent_of_channels_reflected": 60.0, "program's_estimate_of_the_k_sum's_error_in_the_conductance_percent": 0.8}, "LAK": {"specific_resistance_fOhm_m2": 1.21, "conductance_per_fOhm_m2": 0.5146, "perfect_crystal's_ballistic_conductance_per_fOhm_m2": 1.36, "percent_of_channels_reflected": 62.3, "program's_estimate_of_the_k_sum's_error_in_the_conductance_percent": 0.8}}, "clean_boundary's_specific_resistance_fOhm_m2": {"r²SCAN": 1.12, "PBEsol": 1.07, "LAK": 1.18}, "added_resistance_fOhm_m2": {"r²SCAN": 0.04, "PBEsol": 0.03, "LAK": 0.03}, "added_as_percent_of_the_clean": {"r²SCAN": 3, "PBEsol": 3, "LAK": 3}, "agreement": "The change is within our margin of 3% in some of the methods.", "in_r²SCAN": {"guest's_neighbours_within_1.25_times_its_shortest_bonds_A": {"Al": [1.81, 1.86], "Ru": [2.16, 2.22]}, "widening_over_the_clean_boundary_A": 0.22, "grains'_slide_from_the_start_A": 0.15, "largest_change_in_a_distance_under_3.5_A_from_the_start_A": 0.23, "guest's_Bader_charge_e": -1.49}, "notes_on_the_results": {"doubts": ["In r²SCAN and PBEsol and LAK this cell or the clean one lacks the second, refined self-consistent run, so their difference is less sure."]}}], "the_boundary": {"about": "In r²SCAN, for the clean boundary in the periodic bicrystal. A bond joins unlike atoms within 3.23 Å. An atom is disturbed if its neighbours lie, as a root mean square, over a tenth of the shortest bond from their places in either grain.", "lattice_constants_A": [2.983, 2.983, 2.983], "energy_J_m2": 1.542, "excess_volume_A3_per_A2": 0.24, "repeat's_area_A2": 33.3, "the_boundary's_plane_is": "no mirror or glide plane", "disturbed_atoms_per_nm2": 36.0, "net_bonds_missing_per_nm2": 9.0, "shortest_distances_A": {"bicrystal": {"Al–Al": 2.7, "Al–Ru": 2.43, "Ru–Ru": 2.59}, "bulk": {"Al–Al": 2.98, "Al–Ru": 2.58, "Ru–Ru": 2.98}}}, "structure_at_3.0_guests_per_nm2": {"guest's_place_among_the_atoms_between_counted_from_0": 24, "repeat_in_the_plane_A": [[5.1668, 0.0, 0.0], [1.7223, 6.4441, 0.0]], "lower_crystal": {"fills_the_heights_below_A": 3.237, "vectors_A": [[-5.1668, 0.0, 0.0], [-1.7223, -6.4441, 0.0], [1.7223, 2.3015, 0.7972]], "atoms_A": [["Ru", 1.79, 6.318, 6.028], ["Al", 2.651, 6.779, 8.419]]}, "atoms_between_A": [["Al", 6.093, 5.86, 3.636], ["Ru", 3.513, 5.859, 3.634], ["Al", 0.935, 1.72, 4.442], ["Ru", 3.517, 1.717, 4.437], ["Al", 2.642, 4.012, 5.226], ["Ru", 5.228, 4.018, 5.227], ["Al", 4.368, 6.325, 6.022], ["Ru", 1.786, 6.323, 6.022], ["Ru", 1.788, 2.184, 6.847], ["Al", 4.378, 2.175, 6.84], ["Ru", 3.506, 4.47, 7.606], ["Al", 6.089, 4.484, 7.612], ["Ru", 3.498, 0.334, 8.405], ["Al", 0.912, 0.322, 8.415], ["Ru", 5.273, 2.644, 9.251], ["Al", 2.705, 2.661, 9.261], ["Al", 4.326, 4.906, 9.956], ["Ru", 1.767, 4.912, 10.008], ["Al", 4.42, 0.832, 10.701], ["Ru", 1.848, 0.846, 10.811], ["Al", 0.968, 3.134, 11.723], ["Ru", 3.474, 3.08, 11.818], ["Ru", 5.233, 5.523, 12.233], ["Al", 2.675, 5.463, 12.237], ["O", 5.249, 2.345, 13.154], ["Ru", 1.866, 1.073, 13.538], ["Al", 4.356, 0.883, 13.727], ["Ru", 1.762, 5.016, 14.45], ["Al", 4.319, 5.098, 14.514], ["Ru", 5.422, 2.807, 15.252], ["Al", 2.81, 2.783, 15.263], ["Al", 0.984, 0.43, 16.022], ["Ru", 3.571, 0.481, 16.039], ["Ru", 3.59, 4.6, 16.855], ["Al", 6.172, 4.626, 16.887], ["Ru", 1.85, 2.298, 17.619], ["Al", 4.449, 2.307, 17.634], ["Ru", 0.132, 0.01, 18.439], ["Al", 2.717, 0.009, 18.442], ["Al", 2.703, 4.141, 19.235], ["Ru", 5.288, 4.15, 19.253], ["Al", 1.001, 1.85, 20.025], ["Ru", 3.582, 1.852, 20.034], ["Al", 6.164, 5.991, 20.83], ["Ru", 3.58, 5.99, 20.832], ["Al", 4.44, 3.689, 21.635], ["Ru", 1.861, 3.685, 21.631]], "upper_crystal": {"fills_the_heights_above_A": 22.028, "vectors_A": [[5.1668, 0.0, 0.0], [1.7223, 6.4441, 0.0], [-1.7223, -2.3015, 0.7972]], "atoms_A": [["Ru", 3.584, 0.463, 16.049], ["Al", 2.723, 0.003, 18.441]]}}, "run_times": ["r²SCAN relaxation between two leads, in our DFT code (82 atoms): 14 s on one H200.", "r²SCAN relaxation of a bicrystal and its third vector, in our DFT code, 2 runs (180 to 181 atoms): 459 to 500 s each on 32 vCPUs (AMD EPYC 9755, Intel Xeon).", "r²SCAN relaxation between two leads, in our DFT code, 2 runs (83 to 247 atoms): 76 to 1,017 s each on 32 vCPUs (AMD EPYC, Intel Xeon).", "r²SCAN transmission in our DFT code (367 atoms): 580 s on one H100.", "PBEsol transmission in our DFT code (367 atoms): 518 s on one H100.", "LAK transmission in our DFT code (367 atoms): 568 s on one H100.", "r²SCAN transmission in our DFT code, 2 runs (122 to 123 atoms): 1,121 to 1,988 s each on 32 vCPUs (Intel Xeon).", "PBEsol transmission in our DFT code, 2 runs (122 to 123 atoms): 955 to 1,364 s each on 32 vCPUs (Intel Xeon).", "LAK transmission in our DFT code, 2 runs (122 to 123 atoms): 1,168 to 1,176 s each on 32 vCPUs (Intel Xeon).", "r²SCAN relaxation of a bicrystal and its third vector, in our DFT code, 2 runs (60 to 61 atoms): 179 to 523 s each on 16 vCPUs (AMD EPYC 9755, Intel Xeon Platinum 8175M)."]}